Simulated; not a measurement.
{"material": "TaAl₃ on ZnS(110)", "family": "metallic compounds on III–V and II–VI semiconductors", "design": {"semiconductor": "ZnS", "face": "(110)", "contact": "TaAl3"}, "name": "TaAl₃ on ZnS(110)", "semiconductor": "ZnS", "semiconductor_face": "(110)", "contact": "TaAl3", "contact_structure": "relaxed from COD 4312726", "contact_space_group": "I4/mmm", "spin": "none, so any magnetic order is left out", "terminating_element": null, "segregated_element": null, "method": "Periodic cells of alternating semiconductor and contact, each with two interfaces and its own orientation of the contact, which takes the strain. The learned potential PET-MAD chose each cell's endings and arrangement. Our DFT code then relaxed all but the semiconductor's middle in r²SCAN (PAW, 480 eV). A barrier joins r²SCAN's Fermi level to the bulk's HSE06 band edges through the electrostatic potential in that middle, with spin–orbit coupling in the valence edge. It and the interface energy are means of the cell's two interfaces. The interface energy is against the bulk semiconductor and the strained contact, whose strain energy is the learned potential's, at the chemical potentials given, which are in the middle of any range that is left free, and against the pure element for any added atoms. That with no reservoir has each cell at the potentials that favour it least, of those that the two crystals allow. A relaxation has settled once its forces are under 0.12 eV/Å and the next step promises under 0.03 eV, or once they are under 0.35 eV/Å and two steps have gained under 0.03 eV.", "check_against_measurements": {"summary": "This method failed its comparison with measurements on such contacts. Against 47 published barriers of cleanly laid contacts on III–V crystals, nearly all pure metals and two on an antimony-covered face, it was 0.30 eV off (root mean square), and 0.19 eV too low on average. The difference between two contacts on one crystal was 0.22 eV off, which is worse than the 0.17 eV of predicting none, though the difference between two semiconductors under one metal did beat that. These compounds, the ordered alloys and interface energies are unchecked. So these values are this method's, and aren't known to be a real contact's.", "properties": {}}, "notes": ["every interface is clean and at 0 K; the search lets the outer 3 to 4 Å of each crystal mix, which for a reactive metal can take up most or all of the contact, as that may be only 11 Å thick", "the search is short and can miss the lowest arrangement, and the barriers have no image lowering or band bending", "the k-mesh is shifted to leave out the zone's centre, so states at a band's very edge aren't sampled; a negative barrier means that the Fermi level lies in the band, and its size is rough", "VASP supplied the band edges' small steps from the k-mesh to the true extrema, and the spin–orbit shift", "the comparison with measurements above has no II–VI crystal; in a separate one, electron barriers on ZnS, ZnTe and CdTe were nearly 0.4 eV too low"], "caution": "Some of these results are doubtful; see the notes after them.", "electron_barrier_eV": 1.08, "hole_barrier_eV": 2.28, "hse06_band_gap_eV": 3.36, "interface_energy_J_per_m2": 1.02, "interface_energy_with_no_reservoir_J_per_m2": 1.92, "values_are": "means over the cells", "cells_without_a_result": 0, "barrier_standard_error_eV": 0.13, "barrier_standard_error_is": "from the difference between a cell's two interfaces", "chemical_potentials_against_the_elements_eV": {"Zn": -0.98, "S": -0.98, "Ta": -0.74, "Al": -0.25}, "cells": [{"contact_face": "(112)", "contact_strains_percent": [0.7, -0.7], "area_angstrom2": 82.1, "formula": "Al57S56Ta18Zn51", "electron_barrier_eV": 1.04, "hole_barrier_eV": 2.32, "interface_energy_J_per_m2": 1.19, "rough_electron_barriers_at_the_semiconductors_upper_and_lower_faces_from_the_field_in_its_middle_eV": [1.33, 0.76], "k_mesh": [6, 2, 1], "largest_force_eV_per_angstrom": 0.056, "relaxation_settled": true, "thickest_mixed_layer_angstrom": 0.5, "contact_atoms": 75, "contact_atoms_over_3.6_angstrom_from_the_semiconductors": 49, "structure_from_the_learned_potential": {"lattice_angstrom": [[0.0, 5.388, 0.0], [-15.24, 0.0, 0.0], [6.176, -2.374, 40.65]], "species": ["Al", "Al", "Al", "Al", "Al", "Al", "Al", "Al", "Ta", "Al", "Ta", "Ta", "Al", "Al", "Ta", "Al", "Al", "Ta", "Al", "Ta", "Al", "Al", "Al", "Al", "S", "S", "Zn", "S", "Al", "Al", "S", "S", "Zn", "Zn", "S", "Zn", "S", "S", "Zn", "S", "S", "Zn", "Zn", "S", "Zn", "S", "Zn", "Zn", "Zn", "Zn", "Zn", "S", "S", "S", "S", "S", "S", "S", "S", "Zn", "Zn", "Zn", "Zn", "S", "S", "S", "S", "Zn", "Zn", "Zn", "Zn", "S", "S", "S", "S", "Zn", "Zn", "Zn", "Zn", "S", "S", "S", "S", "Zn", "Zn", "Zn", "Zn", "S", "S", "S", "S", "Zn", "Zn", "Zn", "Zn", "S", "S", "S", "S", "Zn", "Zn", "Zn", "Zn", "S", "S", "S", "S", "Zn", "Zn", "Zn", "Zn", "S", "S", "S", "S", "Zn", "Zn", "Zn", "Zn", "Zn", "Zn", "S", "Zn", "Zn", "S", "S", "S", "S", "S", "Al", "S", "Zn", "Zn", "S", "Al", "Al", "Al", "Al", "Ta", "Ta", "Al", "Ta", "Al", "Al", "Al", "Al", "Ta", "Al", "Al", "Al", "Ta", "Ta", "Al", "Al", "Al", "Al", "Al", "Al", "Al", "Al", "Al", "Al", "Al", "Al", "Al", "Al", "Al", "Ta", "Ta", "Ta", "Al", "Al", "Al", "Al", "Al", "Al", "Al", "Al", "Al", "Ta", "Ta", "Ta"], "cartesian_positions_angstrom": [[-14.63, 4.655, -17.895], [-12.073, 3.303, -17.883], [-4.453, 4.615, -17.855], [-4.461, 1.939, -17.854], [-9.53, 4.623, -17.839], [-14.598, 2.002, -17.836], [-1.93, 3.293, -17.858], [-6.98, 3.286, -17.834], [-1.948, 0.605, -17.842], [-9.512, 1.939, -17.772], [-12.082, 0.619, -17.754], [-6.986, 0.592, -17.755], [-0.364, 0.668, -15.726], [-13.178, 4.547, -15.641], [-10.659, 3.307, -15.633], [-8.055, 4.585, -15.584], [-2.971, 4.593, -15.566], [-0.486, 3.379, -15.593], [-5.298, 0.558, -15.534], [-5.558, 3.267, -15.526], [-2.976, 1.982, -15.492], [-10.536, 0.538, -15.44], [-8.02, 2.0, -15.448], [-13.174, 1.997, -15.37], [-9.651, 1.923, -13.702], [-1.405, 1.778, -13.611], [-11.572, 4.623, -13.431], [-6.033, 1.642, -13.383], [-15.21, 5.01, -13.399], [-5.787, 4.678, -13.21], [-13.284, 0.995, -13.142], [-3.951, 4.144, -11.592], [-2.008, 2.77, -11.556], [-9.394, 2.741, -11.511], [-7.491, 4.176, -11.541], [-13.33, 2.585, -11.372], [-0.011, 4.025, -11.344], [-11.407, 3.911, -11.288], [-5.726, 2.632, -11.239], [-1.954, 1.384, -9.649], [-9.475, 1.356, -9.622], [-3.812, 5.353, -9.578], [-7.599, 5.376, -9.532], [-13.342, 1.328, -9.449], [-11.408, 5.418, -9.5], [-5.699, 1.313, -9.431], [-0.034, 5.44, -9.465], [-1.919, 2.674, -7.66], [-9.519, 2.675, -7.657], [-13.33, 2.728, -7.578], [-5.705, 2.718, -7.56], [-3.797, 4.05, -7.65], [-7.624, 4.036, -7.636], [-0.025, 4.043, -7.618], [-11.408, 4.051, -7.614], [-13.336, 1.345, -5.713], [-9.522, 1.354, -5.738], [-5.713, 1.334, -5.705], [-1.907, 1.354, -5.743], [-11.422, 0.004, -5.695], [-7.628, -0.004, -5.707], [-3.799, -0.004, -5.707], [-0.008, 0.002, -5.695], [-11.43, 4.041, -3.81], [-7.62, 4.041, -3.81], [-3.81, 4.041, -3.81], [0.0, 4.041, -3.81], [-9.525, 2.694, -3.81], [-5.715, 2.694, -3.81], [-1.905, 2.694, -3.81], [-13.335, 2.694, -3.81], [-9.525, 1.347, -1.905], [-5.715, 1.347, -1.905], [-1.905, 1.347, -1.905], [-13.335, 1.347, -1.905], [-7.62, 0.0, -1.905], [-3.81, 0.0, -1.905], [0.0, 0.0, -1.905], [-11.43, 0.0, -1.905], [-7.62, 4.041, 0.0], [-3.81, 4.041, 0.0], [0.0, 4.041, 0.0], [-11.43, 4.041, 0.0], [-5.715, 2.694, 0.0], [-1.905, 2.694, 0.0], [-13.335, 2.694, 0.0], [-9.525, 2.694, 0.0], [-5.715, 1.347, 1.905], [-1.905, 1.347, 1.905], [-13.335, 1.347, 1.905], [-9.525, 1.347, 1.905], [-3.81, 0.0, 1.905], [0.0, 0.0, 1.905], [-11.43, 0.0, 1.905], [-7.62, 0.0, 1.905], [-3.81, 4.041, 3.81], [0.0, 4.041, 3.81], [-11.43, 4.041, 3.81], [-7.62, 4.041, 3.81], [-1.905, 2.694, 3.81], [-13.335, 2.694, 3.81], [-9.525, 2.694, 3.81], [-5.715, 2.694, 3.81], [-1.91, 1.34, 5.697], [-13.348, 1.354, 5.733], [-9.507, 1.334, 5.722], [-5.712, 1.355, 5.737], [-0.016, -0.01, 5.728], [-11.436, 0.023, 5.674], [-7.59, -0.016, 5.723], [-3.812, -0.01, 5.728], [-11.423, 4.018, 7.548], [-3.812, 4.047, 7.639], [-7.589, 4.031, 7.656], [-0.03, 4.049, 7.658], [-9.49, 2.711, 7.588], [-13.371, 2.73, 7.622], [-1.943, 2.649, 7.626], [-5.673, 2.658, 7.682], [-11.485, 5.465, 9.325], [-0.186, 5.501, 9.459], [-13.402, 1.316, 9.516], [-3.587, 5.364, 9.564], [-7.523, 5.359, 9.577], [-9.51, 1.301, 9.514], [-5.608, 1.248, 9.582], [-1.93, 1.518, 9.586], [-11.456, 3.951, 11.092], [-7.62, 3.798, 11.336], [-9.635, 2.641, 11.372], [-3.476, 3.943, 11.498], [-5.501, 2.471, 11.513], [-12.999, 2.239, 11.554], [-0.378, 4.923, 11.822], [-1.628, 0.978, 13.329], [-11.633, 0.865, 13.526], [-4.267, 4.896, 13.501], [-6.682, 0.907, 13.571], [-1.661, 3.634, 13.58], [-11.662, 3.571, 13.645], [-14.182, 4.931, 13.611], [-6.717, 3.606, 13.775], [-14.391, 2.289, 13.692], [-9.195, 4.947, 13.768], [-4.174, 2.212, 13.763], [-9.173, 2.236, 13.868], [-0.165, 0.905, 15.849], [-2.718, 4.983, 15.807], [-0.156, 3.612, 15.897], [-12.857, 2.248, 15.908], [-5.251, 0.916, 15.992], [-10.327, 0.925, 15.994], [-5.173, 3.608, 15.976], [-12.822, 4.939, 15.952], [-2.682, 2.272, 15.957], [-7.766, 4.96, 16.009], [-10.284, 3.615, 16.009], [-7.734, 2.269, 16.037], [-8.843, 0.917, 18.256], [-13.945, 0.913, 18.188], [-3.745, 0.917, 18.229], [-6.278, 2.264, 18.274], [-11.402, 2.261, 18.235], [-1.215, 2.265, 18.225], [-6.285, 4.962, 18.272], [-11.39, 4.959, 18.257], [-1.239, 4.95, 18.183], [-3.742, 3.615, 18.262], [-8.834, 3.613, 18.297], [-13.936, 3.608, 18.222], [-7.329, 3.624, 20.561], [-12.46, 3.61, 20.512], [-2.265, 3.607, 20.561], [-4.808, 4.954, 20.559], [-9.915, 4.954, 20.544], [-15.006, 4.949, 20.51], [-4.818, 2.272, 20.546], [-9.934, 2.269, 20.517], [-15.0, 2.253, 20.525], [-2.284, 0.911, 20.514], [-7.375, 0.928, 20.518], [-12.473, 0.917, 20.494]]}, "structure_relaxed_in_r2scan": {"lattice_angstrom": [[0.0, 5.388, 0.0], [-15.24, 0.0, 0.0], [6.155, -2.41, 40.669]], "species": ["Al", "Al", "Al", "Al", "Al", "Al", "Al", "Al", "Ta", "Al", "Ta", "Ta", "Al", "Al", "Ta", "Al", "Al", "Ta", "Al", "Ta", "Al", "Al", "Al", "Al", "S", "S", "Zn", "S", "Al", "Al", "S", "S", "Zn", "Zn", "S", "Zn", "S", "S", "Zn", "S", "S", "Zn", "Zn", "S", "Zn", "S", "Zn", "Zn", "Zn", "Zn", "Zn", "S", "S", "S", "S", "S", "S", "S", "S", "Zn", "Zn", "Zn", "Zn", "S", "S", "S", "S", "Zn", "Zn", "Zn", "Zn", "S", "S", "S", "S", "Zn", "Zn", "Zn", "Zn", "S", "S", "S", "S", "Zn", "Zn", "Zn", "Zn", "S", "S", "S", "S", "Zn", "Zn", "Zn", "Zn", "S", "S", "S", "S", "Zn", "Zn", "Zn", "Zn", "S", "S", "S", "S", "Zn", "Zn", "Zn", "Zn", "S", "S", "S", "S", "Zn", "Zn", "Zn", "Zn", "Zn", "Zn", "S", "Zn", "Zn", "S", "S", "S", "S", "S", "Al", "S", "Zn", "Zn", "S", "Al", "Al", "Al", "Al", "Ta", "Ta", "Al", "Ta", "Al", "Al", "Al", "Al", "Ta", "Al", "Al", "Al", "Ta", "Ta", "Al", "Al", "Al", "Al", "Al", "Al", "Al", "Al", "Al", "Al", "Al", "Al", "Al", "Al", "Al", "Ta", "Ta", "Ta", "Al", "Al", "Al", "Al", "Al", "Al", "Al", "Al", "Al", "Ta", "Ta", "Ta"], "cartesian_positions_angstrom": [[-14.636, 4.671, -17.907], [-12.084, 3.312, -17.878], [-4.461, 4.635, -17.835], [-4.468, 1.952, -17.849], [-9.564, 4.65, -17.838], [-14.598, 2.018, -17.847], [-1.95, 3.305, -17.847], [-7.002, 3.303, -17.822], [-1.959, 0.614, -17.835], [-9.543, 1.96, -17.784], [-12.104, 0.625, -17.765], [-7.002, 0.602, -17.732], [-0.314, 0.649, -15.76], [-13.2, 4.531, -15.667], [-10.676, 3.336, -15.649], [-8.087, 4.588, -15.566], [-2.978, 4.581, -15.536], [-0.515, 3.368, -15.603], [-5.312, 0.569, -15.521], [-5.585, 3.274, -15.52], [-2.983, 1.974, -15.492], [-10.536, 0.586, -15.456], [-8.074, 2.014, -15.471], [-13.16, 1.989, -15.328], [-9.605, 1.886, -13.681], [-1.452, 1.74, -13.593], [-11.579, 4.627, -13.455], [-5.971, 1.612, -13.321], [-15.255, 5.032, -13.4], [-5.808, 4.683, -13.199], [-13.299, 0.99, -13.116], [-3.936, 4.128, -11.571], [-2.007, 2.75, -11.56], [-9.387, 2.744, -11.527], [-7.46, 4.148, -11.512], [-13.324, 2.579, -11.386], [-0.015, 4.015, -11.343], [-11.4, 3.915, -11.3], [-5.682, 2.601, -11.215], [-1.947, 1.376, -9.629], [-9.471, 1.358, -9.614], [-3.803, 5.338, -9.579], [-7.594, 5.376, -9.537], [-13.339, 1.326, -9.446], [-11.404, 5.416, -9.522], [-5.688, 1.3, -9.396], [-0.029, 5.436, -9.484], [-1.914, 2.67, -7.662], [-9.518, 2.673, -7.663], [-13.326, 2.731, -7.588], [-5.704, 2.723, -7.551], [-3.793, 4.044, -7.635], [-7.622, 4.035, -7.63], [-0.02, 4.042, -7.618], [-11.405, 4.051, -7.619], [-13.333, 1.347, -5.711], [-9.522, 1.354, -5.734], [-5.713, 1.333, -5.696], [-1.903, 1.353, -5.736], [-11.421, 0.002, -5.707], [-7.63, -0.004, -5.716], [-3.796, -0.003, -5.715], [-0.004, 0.001, -5.707], [-11.43, 4.041, -3.81], [-7.62, 4.041, -3.81], [-3.81, 4.041, -3.81], [0.0, 4.041, -3.81], [-9.525, 2.694, -3.81], [-5.715, 2.694, -3.81], [-1.905, 2.694, -3.81], [-13.335, 2.694, -3.81], [-9.525, 1.347, -1.905], [-5.715, 1.347, -1.905], [-1.905, 1.347, -1.905], [-13.335, 1.347, -1.905], [-7.62, 0.0, -1.905], [-3.81, 0.0, -1.905], [0.0, 0.0, -1.905], [-11.43, 0.0, -1.905], [-7.62, 4.041, 0.0], [-3.81, 4.041, 0.0], [0.0, 4.041, 0.0], [-11.43, 4.041, 0.0], [-5.715, 2.694, 0.0], [-1.905, 2.694, 0.0], [-13.335, 2.694, 0.0], [-9.525, 2.694, 0.0], [-5.715, 1.347, 1.905], [-1.905, 1.347, 1.905], [-13.335, 1.347, 1.905], [-9.525, 1.347, 1.905], [-3.81, 0.0, 1.905], [0.0, 0.0, 1.905], [-11.43, 0.0, 1.905], [-7.62, 0.0, 1.905], [-3.81, 4.041, 3.81], [0.0, 4.041, 3.81], [-11.43, 4.041, 3.81], [-7.62, 4.041, 3.81], [-1.905, 2.694, 3.81], [-13.335, 2.694, 3.81], [-9.525, 2.694, 3.81], [-5.715, 2.694, 3.81], [-1.896, 1.35, 5.695], [-13.34, 1.362, 5.734], [-9.507, 1.336, 5.702], [-5.702, 1.361, 5.724], [-0.006, -0.005, 5.735], [-11.436, 0.027, 5.683], [-7.582, -0.001, 5.716], [-3.802, 0.004, 5.724], [-11.415, 4.022, 7.548], [-3.794, 4.067, 7.62], [-7.572, 4.032, 7.615], [-0.001, 4.066, 7.666], [-9.478, 2.724, 7.568], [-13.356, 2.727, 7.643], [-1.924, 2.679, 7.62], [-5.649, 2.676, 7.67], [-11.458, 5.441, 9.361], [-0.164, 5.523, 9.475], [-13.364, 1.332, 9.553], [-3.572, 5.41, 9.549], [-7.483, 5.365, 9.534], [-9.473, 1.289, 9.446], [-5.596, 1.29, 9.56], [-1.899, 1.548, 9.567], [-11.341, 3.923, 11.104], [-7.567, 3.842, 11.286], [-9.515, 2.601, 11.327], [-3.502, 3.996, 11.416], [-5.468, 2.562, 11.496], [-12.971, 2.292, 11.582], [-0.389, 4.963, 11.856], [-1.655, 0.986, 13.36], [-11.684, 0.841, 13.555], [-4.272, 4.886, 13.483], [-6.684, 0.875, 13.543], [-1.644, 3.644, 13.613], [-11.717, 3.547, 13.688], [-14.21, 4.908, 13.658], [-6.681, 3.577, 13.803], [-14.422, 2.29, 13.705], [-9.196, 4.884, 13.763], [-4.168, 2.237, 13.802], [-9.184, 2.151, 13.811], [-0.171, 0.89, 15.878], [-2.731, 4.982, 15.838], [-0.175, 3.598, 15.929], [-12.876, 2.218, 15.926], [-5.243, 0.92, 16.003], [-10.34, 0.89, 15.99], [-5.184, 3.616, 15.996], [-12.841, 4.915, 15.978], [-2.682, 2.258, 15.985], [-7.765, 4.946, 16.006], [-10.282, 3.583, 15.995], [-7.738, 2.258, 16.017], [-8.853, 0.899, 18.248], [-13.956, 0.892, 18.218], [-3.761, 0.898, 18.245], [-6.312, 2.256, 18.279], [-11.421, 2.237, 18.246], [-1.24, 2.252, 18.258], [-6.311, 4.951, 18.274], [-11.407, 4.931, 18.266], [-1.264, 4.935, 18.218], [-3.76, 3.595, 18.285], [-8.864, 3.595, 18.297], [-13.956, 3.585, 18.248], [-7.372, 3.606, 20.564], [-12.49, 3.586, 20.538], [-2.31, 3.59, 20.593], [-4.842, 4.942, 20.566], [-9.935, 4.942, 20.552], [-15.033, 4.933, 20.539], [-4.845, 2.252, 20.55], [-9.953, 2.247, 20.524], [-15.02, 2.232, 20.552], [-2.311, 0.894, 20.535], [-7.403, 0.911, 20.53], [-12.5, 0.89, 20.527]]}}, {"contact_face": "(001)", "contact_strains_percent": [5.3, -0.7], "area_angstrom2": 61.6, "formula": "Al44S43Ta12Zn37", "electron_barrier_eV": 1.09, "hole_barrier_eV": 2.27, "interface_energy_J_per_m2": 1.01, "rough_electron_barriers_at_the_semiconductors_upper_and_lower_faces_from_the_field_in_its_middle_eV": [1.18, 0.99], "k_mesh": [6, 2, 1], "largest_force_eV_per_angstrom": 0.098, "relaxation_settled": true, "thickest_mixed_layer_angstrom": 0.0, "contact_atoms": 56, "contact_atoms_over_3.6_angstrom_from_the_semiconductors": 37, "structure_from_the_learned_potential": {"lattice_angstrom": [[0.0, 5.388, 0.0], [-11.43, 0.0, 0.0], [1.333, -1.927, 41.357]], "species": ["Al", "Al", "Al", "Al", "Ta", "Ta", "Ta", "Ta", "Al", "Al", "Al", "Al", "Al", "Al", "Al", "Al", "S", "S", "S", "S", "Zn", "S", "S", "S", "Zn", "Zn", "Zn", "Zn", "S", "S", "S", "Zn", "Zn", "Zn", "Zn", "Zn", "S", "S", "S", "S", "S", "S", "Zn", "Zn", "Zn", "S", "S", "S", "Zn", "Zn", "Zn", "S", "S", "S", "Zn", "Zn", "Zn", "S", "S", "S", "Zn", "Zn", "Zn", "S", "S", "S", "Zn", "Zn", "Zn", "S", "S", "S", "Zn", "Zn", "Zn", "S", "S", "S", "Zn", "Zn", "Zn", "S", "S", "S", "Zn", "Zn", "Zn", "Zn", "Zn", "Zn", "S", "S", "S", "S", "S", "S", "Al", "Al", "Al", "Al", "Al", "Al", "Al", "Al", "Ta", "Al", "Ta", "Al", "Ta", "Al", "Ta", "Al", "Al", "Al", "Al", "Al", "Al", "Al", "Al", "Al", "Ta", "Ta", "Ta", "Ta", "Al", "Al", "Al", "Al", "Al", "Al", "Al", "Al", "Al", "Al", "Al", "Al"], "cartesian_positions_angstrom": [[-8.369, 3.213, -17.97], [-11.239, 0.516, -17.893], [-5.47, 0.521, -17.882], [-2.644, 3.245, -17.842], [-8.35, 0.515, -17.767], [-2.632, 0.564, -17.707], [-11.24, 3.209, -17.713], [-5.501, 3.21, -17.695], [-9.777, 4.548, -15.859], [-9.767, 1.859, -15.86], [-6.963, 1.871, -15.837], [-6.949, 4.559, -15.826], [-4.025, 4.536, -15.794], [-1.275, 4.551, -15.717], [-1.211, 1.832, -15.636], [-4.051, 1.833, -15.627], [-8.392, 3.19, -14.411], [-10.971, 0.503, -14.37], [-5.73, 0.548, -14.324], [-2.532, 1.756, -13.639], [-2.899, 4.791, -13.529], [-0.021, 4.03, -11.592], [-3.779, 4.108, -11.447], [-7.631, 4.192, -11.468], [-1.883, 2.713, -11.421], [-5.772, 3.057, -11.028], [-9.52, 3.033, -11.014], [-0.026, 5.301, -9.65], [-1.878, 1.338, -9.578], [-9.55, 1.319, -9.518], [-5.695, 1.373, -9.506], [-3.773, 5.432, -9.517], [-7.615, 5.409, -9.514], [-1.884, 2.691, -7.647], [-9.536, 2.681, -7.599], [-5.713, 2.712, -7.569], [0.004, 4.052, -7.655], [-3.8, 4.048, -7.642], [-7.624, 4.045, -7.61], [-1.901, 1.354, -5.736], [-9.529, 1.339, -5.707], [-5.71, 1.336, -5.708], [-11.435, -0.009, -5.721], [-7.623, 0.001, -5.699], [-3.796, -0.004, -5.709], [-11.43, 4.041, -3.81], [-7.62, 4.041, -3.81], [-3.81, 4.041, -3.81], [-9.525, 2.694, -3.81], [-5.715, 2.694, -3.81], [-1.905, 2.694, -3.81], [-9.525, 1.347, -1.905], [-5.715, 1.347, -1.905], [-1.905, 1.347, -1.905], [-7.62, 0.0, -1.905], [-3.81, 0.0, -1.905], [-11.43, 0.0, -1.905], [-7.62, 4.041, 0.0], [-3.81, 4.041, 0.0], [-11.43, 4.041, 0.0], [-5.715, 2.694, 0.0], [-1.905, 2.694, 0.0], [-9.525, 2.694, 0.0], [-5.715, 1.347, 1.905], [-1.905, 1.347, 1.905], [-9.525, 1.347, 1.905], [-3.81, 0.0, 1.905], [-11.43, 0.0, 1.905], [-7.62, 0.0, 1.905], [-3.81, 4.041, 3.81], [-11.43, 4.041, 3.81], [-7.62, 4.041, 3.81], [-1.905, 2.694, 3.81], [-9.525, 2.694, 3.81], [-5.715, 2.694, 3.81], [-1.905, 1.357, 5.733], [-9.533, 1.367, 5.773], [-5.708, 1.353, 5.721], [-11.435, 0.005, 5.702], [-7.622, 0.022, 5.683], [-3.804, -0.0, 5.699], [-7.614, 4.032, 7.566], [-0.018, 4.039, 7.616], [-3.8, 4.035, 7.61], [-9.531, 2.744, 7.681], [-5.703, 2.68, 7.655], [-1.909, 2.65, 7.694], [-3.829, 0.28, 9.197], [-7.554, 5.551, 9.254], [-0.078, 5.542, 9.345], [-5.714, 1.455, 9.599], [-1.932, 1.43, 9.651], [-9.522, 1.386, 9.692], [-10.926, 4.267, 11.371], [-7.589, 4.483, 11.398], [-4.143, 3.975, 11.759], [-9.226, 0.597, 12.024], [-0.054, 2.746, 13.077], [-5.983, 5.192, 13.026], [-8.117, 2.856, 13.05], [-0.27, 5.514, 13.134], [-2.71, 2.572, 13.192], [-5.53, 2.472, 13.2], [-2.906, 5.367, 13.23], [-9.879, 1.402, 14.869], [-9.825, 4.108, 14.956], [-1.369, 4.024, 15.127], [-7.056, 1.211, 15.185], [-4.171, 1.288, 15.201], [-4.179, 3.977, 15.253], [-6.935, 3.913, 15.231], [-1.328, 1.337, 15.354], [-5.601, 2.622, 17.317], [-2.753, 5.345, 17.31], [-11.27, 2.69, 17.21], [-8.457, 5.321, 17.225], [-5.592, 5.323, 17.312], [-2.766, 2.652, 17.312], [-11.276, 5.357, 17.216], [-8.462, 2.643, 17.226], [-9.889, 4.0, 19.331], [-7.043, 1.286, 19.366], [-4.159, 3.99, 19.402], [-1.292, 1.306, 19.359], [-7.034, 3.982, 19.352], [-4.165, 1.296, 19.383], [-1.3, 4.001, 19.343], [-9.886, 1.306, 19.31], [-8.482, 2.636, 21.419], [-5.587, 5.332, 21.434], [-2.72, 2.651, 21.451], [-11.317, 5.346, 21.438], [-8.48, 5.337, 21.417], [-5.583, 2.638, 21.437], [-2.718, 5.346, 21.456], [-11.315, 2.648, 21.433]]}, "structure_relaxed_in_r2scan": {"lattice_angstrom": [[0.0, 5.388, 0.0], [-11.43, 0.0, 0.0], [1.33, -1.935, 41.379]], "species": ["Al", "Al", "Al", "Al", "Ta", "Ta", "Ta", "Ta", "Al", "Al", "Al", "Al", "Al", "Al", "Al", "Al", "S", "S", "S", "S", "Zn", "S", "S", "S", "Zn", "Zn", "Zn", "Zn", "S", "S", "S", "Zn", "Zn", "Zn", "Zn", "Zn", "S", "S", "S", "S", "S", "S", "Zn", "Zn", "Zn", "S", "S", "S", "Zn", "Zn", "Zn", "S", "S", "S", "Zn", "Zn", "Zn", "S", "S", "S", "Zn", "Zn", "Zn", "S", "S", "S", "Zn", "Zn", "Zn", "S", "S", "S", "Zn", "Zn", "Zn", "S", "S", "S", "Zn", "Zn", "Zn", "S", "S", "S", "Zn", "Zn", "Zn", "Zn", "Zn", "Zn", "S", "S", "S", "S", "S", "S", "Al", "Al", "Al", "Al", "Al", "Al", "Al", "Al", "Ta", "Al", "Ta", "Al", "Ta", "Al", "Ta", "Al", "Al", "Al", "Al", "Al", "Al", "Al", "Al", "Al", "Ta", "Ta", "Ta", "Ta", "Al", "Al", "Al", "Al", "Al", "Al", "Al", "Al", "Al", "Al", "Al", "Al"], "cartesian_positions_angstrom": [[-8.361, 3.262, -18.022], [-11.238, 0.542, -17.904], [-5.461, 0.559, -17.884], [-2.624, 3.233, -17.736], [-8.347, 0.567, -17.835], [-2.614, 0.546, -17.707], [-11.202, 3.236, -17.794], [-5.507, 3.25, -17.758], [-9.758, 4.603, -15.911], [-9.756, 1.914, -15.911], [-6.987, 1.948, -15.887], [-6.95, 4.637, -15.862], [-4.049, 4.508, -15.785], [-1.22, 4.546, -15.717], [-1.212, 1.897, -15.596], [-4.064, 1.849, -15.579], [-8.409, 3.277, -14.448], [-10.866, 0.569, -14.382], [-5.884, 0.692, -14.31], [-2.495, 1.625, -13.59], [-2.988, 4.665, -13.568], [-0.03, 4.008, -11.573], [-3.785, 4.058, -11.432], [-7.628, 4.162, -11.448], [-1.882, 2.648, -11.465], [-5.771, 3.016, -11.02], [-9.525, 3.013, -11.018], [-0.033, 5.287, -9.648], [-1.876, 1.326, -9.56], [-9.551, 1.303, -9.508], [-5.694, 1.342, -9.49], [-3.761, 5.408, -9.535], [-7.617, 5.396, -9.511], [-1.886, 2.684, -7.647], [-9.538, 2.671, -7.6], [-5.709, 2.702, -7.573], [0.005, 4.04, -7.644], [-3.798, 4.04, -7.634], [-7.625, 4.03, -7.603], [-1.901, 1.35, -5.729], [-9.528, 1.335, -5.703], [-5.709, 1.334, -5.703], [-11.436, -0.013, -5.728], [-7.622, -0.005, -5.709], [-3.795, -0.007, -5.719], [-11.43, 4.041, -3.81], [-7.62, 4.041, -3.81], [-3.81, 4.041, -3.81], [-9.525, 2.694, -3.81], [-5.715, 2.694, -3.81], [-1.905, 2.694, -3.81], [-9.525, 1.347, -1.905], [-5.715, 1.347, -1.905], [-1.905, 1.347, -1.905], [-7.62, 0.0, -1.905], [-3.81, 0.0, -1.905], [-11.43, 0.0, -1.905], [-7.62, 4.041, 0.0], [-3.81, 4.041, 0.0], [-11.43, 4.041, 0.0], [-5.715, 2.694, 0.0], [-1.905, 2.694, 0.0], [-9.525, 2.694, 0.0], [-5.715, 1.347, 1.905], [-1.905, 1.347, 1.905], [-9.525, 1.347, 1.905], [-3.81, 0.0, 1.905], [-11.43, 0.0, 1.905], [-7.62, 0.0, 1.905], [-3.81, 4.041, 3.81], [-11.43, 4.041, 3.81], [-7.62, 4.041, 3.81], [-1.905, 2.694, 3.81], [-9.525, 2.694, 3.81], [-5.715, 2.694, 3.81], [-1.907, 1.354, 5.724], [-9.534, 1.366, 5.764], [-5.714, 1.351, 5.713], [-11.435, 0.006, 5.706], [-7.627, 0.022, 5.688], [-3.808, 0.002, 5.703], [-7.619, 4.023, 7.56], [-0.02, 4.025, 7.604], [-3.808, 4.028, 7.601], [-9.531, 2.73, 7.701], [-5.708, 2.672, 7.661], [-1.919, 2.649, 7.694], [-3.839, 0.244, 9.232], [-7.572, 5.538, 9.261], [-0.079, 5.543, 9.322], [-5.724, 1.438, 9.593], [-1.938, 1.415, 9.641], [-9.532, 1.378, 9.685], [-10.971, 4.285, 11.358], [-7.607, 4.407, 11.384], [-4.12, 3.984, 11.723], [-9.225, 0.513, 12.079], [-0.017, 2.773, 13.07], [-6.029, 5.246, 12.989], [-8.093, 2.764, 13.03], [-0.323, 5.551, 13.11], [-2.687, 2.573, 13.204], [-5.504, 2.496, 13.203], [-2.948, 5.36, 13.241], [-9.836, 1.422, 14.862], [-9.828, 4.122, 14.936], [-1.374, 4.03, 15.14], [-7.02, 1.23, 15.192], [-4.159, 1.316, 15.232], [-4.178, 4.005, 15.264], [-6.931, 3.929, 15.206], [-1.318, 1.34, 15.383], [-5.588, 2.639, 17.307], [-2.737, 5.36, 17.312], [-11.265, 2.695, 17.195], [-8.448, 5.349, 17.189], [-5.581, 5.338, 17.298], [-2.743, 2.668, 17.311], [-11.264, 5.369, 17.193], [-8.452, 2.66, 17.2], [-9.885, 4.013, 19.314], [-7.025, 1.306, 19.351], [-4.135, 4.006, 19.404], [-1.286, 1.313, 19.374], [-7.022, 4.002, 19.33], [-4.158, 1.311, 19.383], [-1.285, 4.006, 19.354], [-9.872, 1.319, 19.309], [-8.471, 2.66, 21.415], [-5.576, 5.353, 21.437], [-2.702, 2.651, 21.488], [-11.309, 5.349, 21.463], [-8.476, 5.354, 21.415], [-5.575, 2.662, 21.439], [-2.7, 5.356, 21.494], [-11.313, 2.645, 21.459]]}}, {"contact_face": "(001)", "contact_strains_percent": [-0.7, -6.3], "area_angstrom2": 82.1, "formula": "Al64S54Ta18Zn45", "electron_barrier_eV": 1.12, "hole_barrier_eV": 2.24, "interface_energy_J_per_m2": 0.86, "rough_electron_barriers_at_the_semiconductors_upper_and_lower_faces_from_the_field_in_its_middle_eV": [0.86, 1.38], "k_mesh": [4, 4, 1], "largest_force_eV_per_angstrom": 0.109, "relaxation_settled": true, "thickest_mixed_layer_angstrom": 0.5, "contact_atoms": 82, "contact_atoms_over_3.6_angstrom_from_the_semiconductors": 58, "structure_from_the_learned_potential": {"lattice_angstrom": [[7.62, 0.0, 0.0], [0.0, 10.776, 0.0], [-3.754, -0.795, 40.935]], "species": ["Al", "Al", "Al", "Al", "Ta", "Ta", "Ta", "Al", "Al", "Ta", "Ta", "Ta", "Al", "Al", "Al", "Al", "Al", "Al", "Al", "Al", "Al", "Al", "S", "S", "S", "S", "S", "S", "S", "S", "S", "Zn", "Zn", "Zn", "Zn", "Zn", "Zn", "Zn", "Zn", "S", "S", "S", "S", "S", "S", "S", "S", "Zn", "Zn", "Zn", "Zn", "S", "S", "S", "S", "Zn", "Zn", "Zn", "Zn", "S", "S", "S", "S", "Zn", "Zn", "Zn", "Zn", "S", "S", "S", "S", "Zn", "Zn", "Zn", "Zn", "S", "S", "S", "S", "Zn", "Zn", "Zn", "Zn", "S", "S", "S", "S", "Zn", "Zn", "Zn", "Zn", "S", "S", "S", "S", "Zn", "Zn", "Zn", "Zn", "S", "S", "S", "S", "Zn", "Zn", "Zn", "Zn", "Zn", "Zn", "Zn", "S", "Zn", "S", "S", "S", "Zn", "Al", "S", "S", "S", "S", "S", "Al", "Al", "Al", "Al", "Al", "Al", "Al", "Al", "Al", "Al", "Al", "Ta", "Ta", "Ta", "Ta", "Ta", "Ta", "Al", "Al", "Al", "Al", "Al", "Al", "Al", "Al", "Al", "Al", "Al", "Al", "Al", "Al", "Al", "Al", "Al", "Al", "Al", "Al", "Al", "Al", "Al", "Al", "Ta", "Ta", "Ta", "Ta", "Ta", "Ta", "Al", "Al", "Al", "Al", "Al", "Al", "Al", "Al", "Al", "Al", "Al", "Al"], "cartesian_positions_angstrom": [[3.683, 7.104, -16.273], [7.469, 7.106, -16.213], [3.675, -0.063, -16.109], [3.673, 3.499, -16.11], [5.542, 8.884, -16.132], [5.541, 5.329, -16.128], [1.803, 8.868, -16.11], [7.489, -0.154, -16.057], [7.489, 3.589, -16.057], [1.802, 5.346, -16.106], [5.617, 1.72, -15.936], [1.73, 1.719, -15.93], [3.671, 8.689, -14.063], [3.664, 5.522, -14.053], [1.122, 7.109, -13.96], [5.695, -0.332, -13.945], [3.67, 1.724, -13.95], [5.699, 3.773, -13.931], [1.637, -0.341, -13.92], [6.034, 7.094, -13.923], [1.627, 3.78, -13.907], [7.477, 1.717, -13.82], [3.672, -0.17, -12.535], [3.667, 3.608, -12.524], [7.473, -0.147, -12.436], [4.131, 7.113, -12.481], [7.468, 3.56, -12.417], [1.903, 6.79, -9.656], [1.897, 1.472, -9.659], [5.682, 1.476, -9.653], [5.746, 6.791, -9.603], [3.818, 5.745, -9.1], [0.019, 5.712, -9.077], [7.597, 0.391, -9.195], [3.79, 0.376, -9.137], [1.897, 8.084, -7.727], [5.732, 8.089, -7.693], [1.905, 2.68, -7.688], [5.701, 2.685, -7.685], [0.004, 9.457, -7.655], [3.81, 9.429, -7.636], [3.802, 4.043, -7.588], [-0.002, 4.019, -7.572], [5.714, 6.762, -5.731], [5.714, 1.355, -5.73], [1.901, 6.769, -5.746], [1.909, 1.357, -5.73], [0.004, 0.0, -5.712], [0.0, 5.408, -5.685], [3.81, -0.003, -5.707], [3.805, 5.409, -5.688], [0.0, 9.429, -3.81], [0.0, 4.041, -3.81], [3.81, 9.429, -3.81], [3.81, 4.041, -3.81], [1.905, 2.694, -3.81], [1.905, 8.082, -3.81], [5.715, 2.694, -3.81], [5.715, 8.082, -3.81], [1.905, 1.347, -1.905], [1.905, 6.735, -1.905], [5.715, 1.347, -1.905], [5.715, 6.735, -1.905], [3.81, 5.388, -1.905], [3.81, 0.0, -1.905], [7.62, 5.388, -1.905], [7.62, 0.0, -1.905], [3.81, 4.041, 0.0], [3.81, 9.429, 0.0], [0.0, 4.041, 0.0], [0.0, 9.429, 0.0], [5.715, 8.082, 0.0], [5.715, 2.694, 0.0], [1.905, 8.082, 0.0], [1.905, 2.694, 0.0], [5.715, 6.735, 1.905], [5.715, 1.347, 1.905], [1.905, 6.735, 1.905], [1.905, 1.347, 1.905], [0.0, 0.0, 1.905], [0.0, 5.388, 1.905], [3.81, 0.0, 1.905], [3.81, 5.388, 1.905], [0.0, 9.429, 3.81], [0.0, 4.041, 3.81], [3.81, 9.429, 3.81], [3.81, 4.041, 3.81], [1.905, 2.694, 3.81], [1.905, 8.082, 3.81], [5.715, 2.694, 3.81], [5.715, 8.082, 3.81], [1.902, 1.359, 5.735], [1.899, 6.735, 5.724], [5.716, 1.355, 5.726], [5.712, 6.755, 5.752], [3.817, 5.394, 5.676], [3.809, 0.002, 5.722], [-0.015, 5.38, 5.696], [-0.002, 0.004, 5.696], [3.809, 3.996, 7.569], [-0.002, 4.019, 7.622], [7.611, 9.443, 7.643], [3.804, 9.481, 7.687], [1.919, 8.165, 7.55], [5.685, 8.124, 7.666], [5.701, 2.609, 7.707], [1.911, 2.612, 7.722], [3.92, 5.676, 9.031], [7.51, 5.711, 9.1], [7.602, 0.385, 9.186], [1.93, 6.747, 9.49], [3.776, 10.869, 9.619], [5.694, 6.878, 9.668], [5.678, 1.416, 9.646], [1.893, 1.434, 9.672], [2.659, 8.262, 11.056], [3.81, 10.094, 12.116], [3.812, 2.799, 12.571], [7.497, 2.724, 12.589], [-0.047, 9.93, 12.639], [3.728, 6.208, 12.692], [-0.048, 6.268, 12.699], [5.586, 10.122, 13.982], [5.637, 2.703, 13.995], [3.849, 8.192, 14.013], [1.9, 9.865, 14.01], [3.428, 1.09, 14.05], [5.645, 6.147, 14.164], [0.156, 1.091, 14.167], [7.476, 8.131, 14.176], [0.151, 4.318, 14.194], [1.84, 6.33, 14.205], [3.513, 4.32, 14.206], [5.647, 8.11, 16.126], [5.64, 0.953, 16.142], [1.823, 8.121, 16.143], [5.631, 4.465, 16.169], [1.817, 0.89, 16.27], [1.833, 4.547, 16.273], [7.53, 9.918, 16.275], [3.746, 9.915, 16.259], [3.751, 6.32, 16.296], [3.682, 2.688, 16.306], [7.531, 6.299, 16.336], [-0.032, 2.711, 16.352], [1.825, 9.904, 18.39], [1.828, 6.32, 18.396], [1.83, 2.704, 18.421], [5.635, 9.921, 18.363], [5.634, 6.301, 18.375], [5.632, 2.701, 18.386], [3.725, 0.912, 18.398], [3.739, 8.117, 18.383], [3.728, 4.508, 18.407], [-0.073, 0.914, 18.405], [-0.086, 8.117, 18.388], [-0.074, 4.507, 18.416], [1.829, 0.916, 20.581], [1.824, 8.119, 20.53], [1.825, 4.506, 20.547], [5.631, 0.919, 20.568], [5.636, 8.117, 20.526], [5.635, 4.504, 20.539], [-0.085, 2.7, 20.553], [-0.087, 9.916, 20.539], [-0.085, 6.317, 20.512], [3.733, 2.704, 20.554], [3.735, 9.91, 20.54], [3.733, 6.318, 20.517], [-0.082, 0.92, 22.718], [-0.08, 8.13, 22.665], [-0.08, 4.49, 22.667], [3.731, 0.92, 22.75], [3.729, 8.114, 22.676], [3.729, 4.505, 22.678], [1.83, 2.712, 22.725], [1.831, 9.904, 22.724], [1.817, 6.312, 22.645], [5.629, 2.716, 22.733], [5.63, 9.901, 22.73], [5.642, 6.312, 22.651]]}, "structure_relaxed_in_r2scan": {"lattice_angstrom": [[7.62, 0.0, 0.0], [0.0, 10.776, 0.0], [-3.756, -0.797, 40.928]], "species": ["Al", "Al", "Al", "Al", "Ta", "Ta", "Ta", "Al", "Al", "Ta", "Ta", "Ta", "Al", "Al", "Al", "Al", "Al", "Al", "Al", "Al", "Al", "Al", "S", "S", "S", "S", "S", "S", "S", "S", "S", "Zn", "Zn", "Zn", "Zn", "Zn", "Zn", "Zn", "Zn", "S", "S", "S", "S", "S", "S", "S", "S", "Zn", "Zn", "Zn", "Zn", "S", "S", "S", "S", "Zn", "Zn", "Zn", "Zn", "S", "S", "S", "S", "Zn", "Zn", "Zn", "Zn", "S", "S", "S", "S", "Zn", "Zn", "Zn", "Zn", "S", "S", "S", "S", "Zn", "Zn", "Zn", "Zn", "S", "S", "S", "S", "Zn", "Zn", "Zn", "Zn", "S", "S", "S", "S", "Zn", "Zn", "Zn", "Zn", "S", "S", "S", "S", "Zn", "Zn", "Zn", "Zn", "Zn", "Zn", "Zn", "S", "Zn", "S", "S", "S", "Zn", "Al", "S", "S", "S", "S", "S", "Al", "Al", "Al", "Al", "Al", "Al", "Al", "Al", "Al", "Al", "Al", "Ta", "Ta", "Ta", "Ta", "Ta", "Ta", "Al", "Al", "Al", "Al", "Al", "Al", "Al", "Al", "Al", "Al", "Al", "Al", "Al", "Al", "Al", "Al", "Al", "Al", "Al", "Al", "Al", "Al", "Al", "Al", "Ta", "Ta", "Ta", "Ta", "Ta", "Ta", "Al", "Al", "Al", "Al", "Al", "Al", "Al", "Al", "Al", "Al", "Al", "Al"], "cartesian_positions_angstrom": [[3.684, 7.1, -16.276], [7.468, 7.101, -16.246], [3.676, -0.072, -16.09], [3.676, 3.496, -16.087], [5.541, 8.881, -16.124], [5.542, 5.32, -16.117], [1.81, 8.865, -16.106], [7.491, -0.164, -16.064], [7.491, 3.586, -16.061], [1.81, 5.335, -16.103], [5.627, 1.709, -15.901], [1.731, 1.71, -15.903], [3.665, 8.686, -14.068], [3.664, 5.51, -14.06], [1.107, 7.102, -13.964], [5.71, -0.348, -13.95], [3.674, 1.717, -13.917], [5.715, 3.774, -13.94], [1.631, -0.351, -13.934], [6.022, 7.097, -13.929], [1.627, 3.774, -13.926], [7.48, 1.711, -13.822], [3.672, -0.182, -12.505], [3.671, 3.608, -12.5], [7.482, -0.164, -12.42], [4.08, 7.106, -12.488], [7.48, 3.565, -12.414], [1.901, 6.795, -9.649], [1.894, 1.47, -9.645], [5.678, 1.475, -9.64], [5.745, 6.795, -9.6], [3.818, 5.739, -9.116], [0.018, 5.704, -9.094], [7.595, 0.369, -9.226], [3.788, 0.36, -9.16], [1.892, 8.086, -7.726], [5.726, 8.091, -7.696], [1.902, 2.681, -7.689], [5.698, 2.687, -7.686], [-0.001, 9.457, -7.651], [3.805, 9.43, -7.631], [3.8, 4.044, -7.587], [-0.005, 4.021, -7.571], [5.712, 6.762, -5.725], [5.712, 1.356, -5.723], [1.898, 6.768, -5.738], [1.907, 1.356, -5.723], [0.001, 0.005, -5.716], [-0.003, 5.41, -5.69], [3.808, 0.002, -5.71], [3.803, 5.413, -5.693], [0.0, 9.429, -3.81], [0.0, 4.041, -3.81], [3.81, 9.429, -3.81], [3.81, 4.041, -3.81], [1.905, 2.694, -3.81], [1.905, 8.082, -3.81], [5.715, 2.694, -3.81], [5.715, 8.082, -3.81], [1.905, 1.347, -1.905], [1.905, 6.735, -1.905], [5.715, 1.347, -1.905], [5.715, 6.735, -1.905], [3.81, 5.388, -1.905], [3.81, 0.0, -1.905], [7.62, 5.388, -1.905], [7.62, 0.0, -1.905], [3.81, 4.041, 0.0], [3.81, 9.429, 0.0], [0.0, 4.041, 0.0], [0.0, 9.429, 0.0], [5.715, 8.082, 0.0], [5.715, 2.694, 0.0], [1.905, 8.082, 0.0], [1.905, 2.694, 0.0], [5.715, 6.735, 1.905], [5.715, 1.347, 1.905], [1.905, 6.735, 1.905], [1.905, 1.347, 1.905], [0.0, 0.0, 1.905], [0.0, 5.388, 1.905], [3.81, 0.0, 1.905], [3.81, 5.388, 1.905], [0.0, 9.429, 3.81], [0.0, 4.041, 3.81], [3.81, 9.429, 3.81], [3.81, 4.041, 3.81], [1.905, 2.694, 3.81], [1.905, 8.082, 3.81], [5.715, 2.694, 3.81], [5.715, 8.082, 3.81], [1.903, 1.366, 5.729], [1.902, 6.744, 5.724], [5.719, 1.363, 5.72], [5.714, 6.762, 5.742], [3.817, 5.403, 5.676], [3.811, 0.015, 5.725], [-0.013, 5.391, 5.695], [0.0, 0.014, 5.698], [3.811, 4.021, 7.573], [0.004, 4.043, 7.615], [7.617, 9.452, 7.635], [3.81, 9.497, 7.674], [1.931, 8.179, 7.564], [5.686, 8.142, 7.661], [5.705, 2.633, 7.703], [1.916, 2.633, 7.722], [3.91, 5.692, 9.054], [7.524, 5.72, 9.116], [7.607, 0.399, 9.188], [1.932, 6.782, 9.511], [3.788, 10.866, 9.659], [5.7, 6.89, 9.645], [5.684, 1.434, 9.626], [1.9, 1.447, 9.652], [2.635, 8.25, 11.17], [3.801, 10.096, 12.136], [3.82, 2.783, 12.568], [7.473, 2.722, 12.591], [-0.051, 9.926, 12.598], [3.742, 6.138, 12.664], [-0.038, 6.247, 12.661], [5.595, 10.081, 14.004], [5.629, 2.69, 14.031], [3.836, 8.149, 13.996], [1.881, 9.883, 14.029], [3.414, 1.114, 14.079], [5.655, 6.133, 14.169], [0.15, 1.093, 14.167], [7.49, 8.12, 14.146], [0.148, 4.294, 14.209], [1.839, 6.297, 14.216], [3.509, 4.289, 14.213], [5.642, 8.094, 16.104], [5.637, 0.943, 16.125], [1.83, 8.11, 16.102], [5.632, 4.459, 16.16], [1.81, 0.892, 16.265], [1.83, 4.531, 16.262], [7.528, 9.909, 16.258], [3.741, 9.916, 16.232], [3.744, 6.303, 16.29], [3.69, 2.683, 16.357], [7.534, 6.294, 16.324], [-0.049, 2.701, 16.382], [1.825, 9.892, 18.371], [1.827, 6.318, 18.375], [1.826, 2.7, 18.41], [5.633, 9.918, 18.347], [5.635, 6.295, 18.364], [5.63, 2.693, 18.386], [3.715, 0.902, 18.414], [3.742, 8.112, 18.377], [3.723, 4.505, 18.417], [-0.068, 0.904, 18.415], [-0.091, 8.11, 18.381], [-0.074, 4.503, 18.427], [1.831, 0.91, 20.588], [1.823, 8.109, 20.541], [1.824, 4.501, 20.56], [5.627, 0.908, 20.578], [5.636, 8.112, 20.542], [5.634, 4.5, 20.556], [-0.088, 2.691, 20.55], [-0.084, 9.905, 20.526], [-0.087, 6.311, 20.489], [3.736, 2.699, 20.55], [3.733, 9.896, 20.524], [3.736, 6.312, 20.492], [-0.084, 0.913, 22.716], [-0.081, 8.128, 22.663], [-0.082, 4.481, 22.667], [3.733, 0.914, 22.739], [3.73, 8.109, 22.667], [3.73, 4.499, 22.672], [1.833, 2.706, 22.741], [1.834, 9.898, 22.736], [1.816, 6.306, 22.656], [5.626, 2.71, 22.742], [5.626, 9.894, 22.74], [5.642, 6.306, 22.662]]}}], "notes_on_the_results": {"notes": ["in cells 1, 2 and 3 the two interfaces together are rich in the semiconductor's anions, as the search could choose among a face's endings and add atoms; a real contact with fewer to draw on could have another barrier", "the search could add or remove atoms at the chemical potentials given, as if from a reservoir, and the interface energy includes what that gained; had the two crystals been their only source, with pure elements left over, the same cells would give 1.92 J/m², or less if those elements reacted in turn", "the calculated gap is 0.2 to 0.4 eV narrower than the measured one"]}, "run_times": ["structure search with the learned potential PET-MAD, 7 runs (121 to 182 atoms): 386 to 1,166 s each on 16 vCPUs (AMD EPYC, Intel Xeon).", "r²SCAN relaxation in our DFT code, 3 runs (136 to 182 atoms): 174 to 776 s each on 16 vCPUs (AMD EPYC, Intel Xeon).", "r²SCAN single point in our DFT code (182 atoms): 1,158 s on 16 vCPUs (AMD EPYC).", "r²SCAN single point in our DFT code, 2 runs (136 to 181 atoms): 100 to 285 s each on 16 vCPUs (AMD EPYC)."]}